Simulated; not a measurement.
{"material": "Rh(111) on NiSi₂(110) (fluorite structure)", "family": "metal films on ceramics with which they would react", "design": {"metal": "Rh(111)", "substrate": "NiSi2(110)"}, "interface": "Rh(111) on NiSi₂(110) (fluorite structure)", "metal_structure": "fcc", "model": "A clean film on a clean face, at 0 K. It is strained to a common cell with at least six of its atoms to a layer, and never to a smaller one or a multiple of that, even where the two lattices match, so it usually meets the face at many different sites. The work of adhesion is the work to part them, or twice the metal's surface energy if that is less. The contact angle follows from it by the Young–Dupré equation.", "method": "r²SCAN+rVV10 with PAW at 450 eV, in the DFT code. The learned potential PET-MAD searched for the face's reconstruction and the film's placing, and DFT relaxed the lowest that it found, with the ceramic's lower half held and the film's outer layers rigid. There is no dipole correction. Each material's crystal and surface energy, and an insulator's band edges, were calculated once beforehand, and aren't among this design's timed runs.", "check_against_measurements": {"summary": "This method failed its check. On 45 pairs that would react, changes in the work of adhesion were 1.3 J/m² from those of liquid drops, mostly read at second hand, where 0.45 was allowed and predicting none gives 0.94. Under half of the large changes had the right sign. The drops' works were divided by 0.78, for temperature. A real drop lies on the products of its reaction, while this film lies on the unreacted crystal. The angle was not scored, and the height and any barrier are unchecked.", "properties": {}}, "work_of_adhesion_J_per_m2": 4.54, "work_to_part_J_per_m2": 4.54, "work_to_part_before_sides_relax_J_per_m2": 5.0, "work_to_part_by_PET_MAD_J_per_m2": 3.91, "given_back_as_sides_relax_J_per_m2": {"film": 0.19, "ceramic": 0.28}, "contact_angle_degrees": 46, "metal_surface_energy_J_per_m2": 2.67, "ceramic_surface_energy_mean_of_both_faces_J_per_m2": 1.48, "first_layer_above_highest_ceramic_atom_angstrom": 1.83, "first_layer_to_nearest_ceramic_atom": {"Rh–Ni": {"least_angstrom": 2.49, "mean_angstrom": 2.8, "film_atoms": 16, "film_atoms_near_the_least": 11, "near_means_within_angstrom": 0.35}, "Rh–Si": {"least_angstrom": 2.28, "mean_angstrom": 2.36, "film_atoms": 16, "film_atoms_near_the_least": 15, "near_means_within_angstrom": 0.35}}, "in_the_top_angstrom_of_a_cell_of_the_bare_face": "2 Si and 1 Ni", "area_angstrom2": 102.2, "film_principal_strains": [0.0242, 0.0035], "angle_as_laid_between_film_shortest_in_plane_bond_and_face_shortest_repeat_degrees": 29.5, "k_mesh": [5, 2, 1], "crystals": ["NiSi₂ is indexed in Fm-3m, with a = 5.376 Å, as DFT relaxed it. It started from the Crystallography Open Database's entry 1537763, which PET-MAD relaxed first."], "structure_relaxed_by_PET_MAD": {"cell_angstrom": [[0.0, 5.376, 0.0], [-19.008, 0.0, 0.0], [0.0, 0.0, 27.231]], "elements": ["Ni", "Ni", "Ni", "Ni", "Ni", "Si", "Si", "Si", "Si", "Si", "Si", "Si", "Si", "Si", "Si", "Ni", "Ni", "Ni", "Ni", "Ni", "Si", "Si", "Si", "Si", "Si", "Si", "Si", "Si", "Si", "Si", "Ni", "Ni", "Ni", "Ni", "Ni", "Si", "Si", "Si", "Si", "Si", "Si", "Si", "Si", "Si", "Si", "Ni", "Ni", "Ni", "Ni", "Ni", "Si", "Si", "Si", "Si", "Si", "Si", "Si", "Si", "Si", "Si", "Ni", "Ni", "Ni", "Ni", "Ni", "Si", "Si", "Si", "Si", "Si", "Si", "Si", "Si", "Si", "Si", "Rh", "Rh", "Rh", "Rh", "Rh", "Rh", "Rh", "Rh", "Rh", "Rh", "Rh", "Rh", "Rh", "Rh", "Rh", "Rh", "Rh", "Rh", "Rh", "Rh", "Rh", "Rh", "Rh", "Rh", "Rh", "Rh", "Rh", "Rh", "Rh", "Rh", "Rh", "Rh", "Rh", "Rh", "Rh", "Rh", "Rh", "Rh", "Rh", "Rh", "Rh", "Rh", "Rh", "Rh", "Rh", "Rh", "Rh", "Rh", "Rh", "Rh", "Rh", "Rh", "Rh", "Rh", "Rh", "Rh", "Rh", "Rh", "Rh", "Rh", "Rh", "Rh", "Rh", "Rh"], "positions_angstrom": [[-13.308, 2.687, 5.594], [-9.506, 2.687, 5.594], [-5.705, 2.687, 5.594], [-1.903, 2.687, 5.594], [-17.11, 2.687, 5.594], [-15.209, 1.258, 5.5], [-11.407, 1.258, 5.5], [-7.606, 1.258, 5.5], [-3.804, 1.258, 5.5], [-0.002, 1.258, 5.5], [-15.209, 4.116, 5.5], [-11.407, 4.116, 5.5], [-7.606, 4.116, 5.5], [-3.804, 4.116, 5.5], [-0.002, 4.116, 5.5], [-15.205, 5.376, 7.509], [-11.404, 5.376, 7.509], [-7.602, 5.376, 7.509], [-3.801, 5.376, 7.509], [-19.007, 5.376, 7.509], [-13.305, 4.031, 7.402], [-9.504, 4.031, 7.402], [-5.702, 4.031, 7.402], [-1.9, 4.031, 7.402], [-17.107, 4.031, 7.402], [-13.305, 1.345, 7.402], [-9.504, 1.345, 7.402], [-5.702, 1.345, 7.402], [-1.901, 1.345, 7.402], [-17.107, 1.345, 7.402], [-13.305, 2.688, 9.35], [-9.504, 2.688, 9.35], [-5.702, 2.688, 9.35], [-1.901, 2.688, 9.35], [-17.107, 2.688, 9.35], [-15.206, 1.344, 9.35], [-11.405, 1.344, 9.35], [-7.603, 1.344, 9.35], [-3.802, 1.344, 9.35], [0.0, 1.344, 9.35], [-15.206, 4.032, 9.35], [-11.405, 4.032, 9.35], [-7.603, 4.032, 9.35], [-3.802, 4.032, 9.35], [0.0, 4.032, 9.35], [-15.209, 5.285, 11.258], [-11.4, 5.284, 11.271], [-7.592, 5.406, 11.273], [-3.8, 5.492, 11.24], [-0.014, 5.404, 11.28], [-13.302, 3.928, 11.276], [-9.482, 3.983, 11.298], [-5.678, 4.147, 11.178], [-1.927, 4.143, 11.193], [-17.13, 3.984, 11.294], [-13.303, 1.19, 11.128], [-9.533, 1.29, 11.238], [-5.706, 1.443, 11.286], [-1.89, 1.451, 11.305], [-17.08, 1.286, 11.228], [-13.314, 2.408, 12.927], [-9.498, 2.563, 13.053], [-5.652, 2.936, 13.009], [-1.958, 2.95, 13.041], [-17.096, 2.553, 13.039], [-15.134, 0.935, 13.316], [-11.482, 0.94, 13.336], [-7.466, 1.482, 13.199], [-3.806, 1.606, 13.14], [-19.125, 1.513, 13.219], [-15.133, 3.728, 13.186], [-11.493, 3.717, 13.237], [-7.683, 4.236, 13.301], [-3.849, 4.435, 13.257], [-18.902, 4.266, 13.336], [-18.038, 5.942, 15.03], [-34.66, 4.787, 15.146], [-22.786, 5.857, 15.136], [-20.446, 4.561, 15.103], [-18.047, 8.644, 15.278], [-34.689, 7.489, 15.216], [-27.554, 5.997, 15.043], [-25.158, 4.579, 15.064], [-22.78, 8.506, 15.137], [-20.408, 7.221, 15.232], [-32.311, 6.158, 14.996], [-29.917, 4.815, 15.157], [-27.551, 8.708, 15.282], [-25.188, 7.256, 15.224], [-32.292, 8.865, 15.169], [-29.9, 7.506, 15.225], [-18.88, 7.34, 17.412], [-35.505, 6.055, 17.401], [-23.625, 7.312, 17.417], [-21.251, 5.97, 17.393], [-18.874, 4.673, 17.378], [-35.498, 8.752, 17.437], [-28.371, 7.335, 17.424], [-25.993, 5.967, 17.369], [-23.621, 4.626, 17.406], [-21.258, 8.669, 17.39], [-33.122, 7.401, 17.377], [-30.764, 6.058, 17.398], [-28.375, 4.668, 17.401], [-25.978, 8.673, 17.4], [-33.119, 4.725, 17.376], [-30.771, 8.746, 17.411], [-19.675, 8.702, 19.544], [-17.3, 7.358, 19.544], [-24.427, 8.702, 19.544], [-22.051, 7.358, 19.544], [-19.675, 6.014, 19.544], [-17.3, 4.67, 19.544], [-29.179, 8.702, 19.544], [-26.803, 7.358, 19.544], [-24.427, 6.014, 19.544], [-22.051, 4.67, 19.544], [-33.931, 8.702, 19.544], [-31.555, 7.358, 19.544], [-29.179, 6.014, 19.544], [-26.803, 4.67, 19.544], [-33.931, 6.014, 19.544], [-31.555, 4.67, 19.544], [-18.092, 6.014, 21.731], [-34.723, 4.67, 21.731], [-22.843, 6.014, 21.731], [-20.468, 4.67, 21.731], [-18.092, 8.702, 21.731], [-34.723, 7.358, 21.731], [-27.595, 6.014, 21.731], [-25.219, 4.67, 21.731], [-22.843, 8.702, 21.731], [-20.468, 7.358, 21.731], [-32.347, 6.014, 21.731], [-29.971, 4.67, 21.731], [-27.595, 8.702, 21.731], [-25.219, 7.358, 21.731], [-32.347, 8.702, 21.731], [-29.971, 7.358, 21.731]]}, "structure_relaxed_by_DFT": {"cell_angstrom": [[0.0, 5.376, 0.0], [-19.008, 0.0, 0.0], [0.0, 0.0, 27.231]], "elements": ["Ni", "Ni", "Ni", "Ni", "Ni", "Si", "Si", "Si", "Si", "Si", "Si", "Si", "Si", "Si", "Si", "Ni", "Ni", "Ni", "Ni", "Ni", "Si", "Si", "Si", "Si", "Si", "Si", "Si", "Si", "Si", "Si", "Ni", "Ni", "Ni", "Ni", "Ni", "Si", "Si", "Si", "Si", "Si", "Si", "Si", "Si", "Si", "Si", "Ni", "Ni", "Ni", "Ni", "Ni", "Si", "Si", "Si", "Si", "Si", "Si", "Si", "Si", "Si", "Si", "Ni", "Ni", "Ni", "Ni", "Ni", "Si", "Si", "Si", "Si", "Si", "Si", "Si", "Si", "Si", "Si", "Rh", "Rh", "Rh", "Rh", "Rh", "Rh", "Rh", "Rh", "Rh", "Rh", "Rh", "Rh", "Rh", "Rh", "Rh", "Rh", "Rh", "Rh", "Rh", "Rh", "Rh", "Rh", "Rh", "Rh", "Rh", "Rh", "Rh", "Rh", "Rh", "Rh", "Rh", "Rh", "Rh", "Rh", "Rh", "Rh", "Rh", "Rh", "Rh", "Rh", "Rh", "Rh", "Rh", "Rh", "Rh", "Rh", "Rh", "Rh", "Rh", "Rh", "Rh", "Rh", "Rh", "Rh", "Rh", "Rh", "Rh", "Rh", "Rh", "Rh", "Rh", "Rh", "Rh", "Rh"], "positions_angstrom": [[-13.308, 2.687, 5.594], [-9.506, 2.687, 5.594], [-5.705, 2.687, 5.594], [-1.903, 2.687, 5.594], [-17.11, 2.687, 5.594], [-15.209, 1.258, 5.5], [-11.407, 1.258, 5.5], [-7.606, 1.258, 5.5], [-3.804, 1.258, 5.5], [-0.002, 1.258, 5.5], [-15.209, 4.116, 5.5], [-11.407, 4.116, 5.5], [-7.606, 4.116, 5.5], [-3.804, 4.116, 5.5], [-0.002, 4.116, 5.5], [-15.205, 5.376, 7.509], [-11.404, 5.376, 7.509], [-7.602, 5.376, 7.509], [-3.801, 5.376, 7.509], [-19.007, 5.376, 7.509], [-13.305, 4.031, 7.402], [-9.504, 4.031, 7.402], [-5.702, 4.031, 7.402], [-1.9, 4.031, 7.402], [-17.107, 4.031, 7.402], [-13.305, 1.345, 7.402], [-9.504, 1.345, 7.402], [-5.702, 1.345, 7.402], [-1.901, 1.345, 7.402], [-17.107, 1.345, 7.402], [-13.305, 2.688, 9.35], [-9.504, 2.688, 9.35], [-5.702, 2.688, 9.35], [-1.901, 2.688, 9.35], [-17.107, 2.688, 9.35], [-15.206, 1.344, 9.35], [-11.405, 1.344, 9.35], [-7.603, 1.344, 9.35], [-3.802, 1.344, 9.35], [0.0, 1.344, 9.35], [-15.206, 4.032, 9.35], [-11.405, 4.032, 9.35], [-7.603, 4.032, 9.35], [-3.802, 4.032, 9.35], [0.0, 4.032, 9.35], [-15.204, 5.272, 11.26], [-11.407, 5.271, 11.272], [-7.592, 5.411, 11.275], [-3.802, 5.499, 11.247], [-0.013, 5.412, 11.281], [-13.303, 3.915, 11.273], [-9.483, 3.972, 11.3], [-5.676, 4.137, 11.179], [-1.929, 4.139, 11.188], [-17.13, 3.974, 11.299], [-13.305, 1.202, 11.136], [-9.54, 1.292, 11.232], [-5.705, 1.452, 11.286], [-1.895, 1.463, 11.301], [-17.072, 1.289, 11.226], [-13.308, 2.412, 12.942], [-9.487, 2.547, 13.061], [-5.665, 2.935, 13.024], [-1.939, 2.959, 13.045], [-17.107, 2.542, 13.054], [-15.146, 0.944, 13.301], [-11.462, 0.944, 13.321], [-7.45, 1.451, 13.204], [-3.8, 1.611, 13.136], [-19.137, 1.477, 13.216], [-15.142, 3.735, 13.163], [-11.477, 3.734, 13.209], [-7.681, 4.21, 13.279], [-3.844, 4.452, 13.258], [-18.888, 4.252, 13.316], [-18.034, 5.955, 15.037], [-34.646, 4.768, 15.143], [-22.78, 5.879, 15.141], [-20.434, 4.572, 15.089], [-18.041, 8.66, 15.265], [-34.693, 7.47, 15.213], [-27.552, 6.029, 15.063], [-25.156, 4.594, 15.054], [-22.766, 8.528, 15.126], [-20.402, 7.245, 15.236], [-32.305, 6.15, 15.006], [-29.918, 4.804, 15.15], [-27.552, 8.732, 15.268], [-25.178, 7.279, 15.235], [-32.285, 8.838, 15.196], [-29.893, 7.498, 15.211], [-18.872, 7.346, 17.399], [-35.503, 6.054, 17.384], [-23.623, 7.326, 17.398], [-21.246, 5.981, 17.379], [-18.874, 4.678, 17.366], [-35.506, 8.748, 17.417], [-28.374, 7.352, 17.405], [-26.007, 5.98, 17.357], [-23.623, 4.634, 17.38], [-21.248, 8.678, 17.376], [-33.113, 7.399, 17.365], [-30.757, 6.051, 17.378], [-28.376, 4.673, 17.392], [-25.98, 8.684, 17.386], [-33.127, 4.718, 17.363], [-30.76, 8.744, 17.393], [-19.674, 8.706, 19.518], [-17.298, 7.362, 19.518], [-24.426, 8.706, 19.518], [-22.05, 7.362, 19.518], [-19.674, 6.018, 19.518], [-17.298, 4.674, 19.518], [-29.178, 8.706, 19.518], [-26.802, 7.362, 19.518], [-24.426, 6.018, 19.518], [-22.05, 4.674, 19.518], [-33.93, 8.706, 19.518], [-31.554, 7.362, 19.518], [-29.178, 6.018, 19.518], [-26.802, 4.674, 19.518], [-33.93, 6.018, 19.518], [-31.554, 4.674, 19.518], [-18.09, 6.018, 21.705], [-34.722, 4.674, 21.705], [-22.842, 6.018, 21.705], [-20.466, 4.674, 21.705], [-18.09, 8.706, 21.705], [-34.722, 7.362, 21.705], [-27.594, 6.018, 21.705], [-25.218, 4.674, 21.705], [-22.842, 8.706, 21.705], [-20.466, 7.362, 21.705], [-32.346, 6.018, 21.705], [-29.97, 4.674, 21.705], [-27.594, 8.706, 21.705], [-25.218, 7.362, 21.705], [-32.346, 8.706, 21.705], [-29.97, 7.362, 21.705]]}, "notes_on_the_results": {"warnings": ["The ceramic itself would cleave for less than the work of adhesion, at 2.95 J/m².", "By PET-MAD's energies of known phases, these two would react, by 0.52 eV an atom. This is their contact before any new phase has grown."]}, "run_times": ["search of a film's placings with PET-MAD (139 atoms): 153 s on 16 vCPUs (AMD EPYC).", "r²SCAN+rVV10 relaxation of a slab, 5 runs (64 to 139 atoms): 55 to 549 s each on 16 vCPUs (Intel Xeon)."]}